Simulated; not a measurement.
{"material": "amorphous Y₀.₆In₀.₄O₁.₅ on 4H-SiC", "family": "amorphous insulators on GaN and silicon carbide", "design": {"channel": "4H-SiC", "host": "Y", "guest": "In", "share": 0.4, "nitrogen": 0}, "what": "one cell of amorphous Y₀.₆In₀.₄O₁.₅", "formula": "In17Y25O63", "method": "Quenched from the melt with the learned potential PET-MAD, which also gave the vibrations, and relaxed with its cell in r²SCAN (our DFT code). The gap with vibrations is from one snapshot, so its difference from the gap at rest is noisy. A gap is at Γ. It passes over one filled level for every 20 anions, and up to as many empty ones that are spread over fewer than ten atoms. The optical permittivity is from r²SCAN in VASP.", "check_against_measurements": {"summary": "Barriers for holes were compared with 18 photoemission values from three groups, mostly of simple oxides on GaN. A change of insulator within one group's values was 0.63 eV off, against 1.03 eV for predicting no change, but among the metal oxides alone it was hardly better than predicting no change. Barriers for electrons failed the same check (1.6 eV off, no better than no change), and oxynitrides, the interface's own dipole and the other properties are unchecked.", "properties": {"barrier for holes": {"bar": "missed, with an error in a change of 0.63 eV, where 0.5 was allowed and predicting no change gives 1.03", "least_change_taken_as_resolved": "0.65 eV"}}, "failed": {"barrier for electrons": "an error in a change of 1.63 eV, against a bar of 0.50 and 1.60 for predicting no change"}}, "known_limit": "Against 12 measured cases on GaN and SiC, ten of this method's conduction edges were within about 0.8 eV, as often high as low. MgO's was about 3 eV too low, and that of an oxide of Al and Ti 1.5 eV too high. So a change in the barrier for electrons between insulators was no better than predicting none.", "caveats": ["By our own rule, a cell is partly crystallised if its cations' strongest Bragg peak is over half a perfect crystal's. Glassy ones have 0.15 to 0.4 of it, and some lie between.", "The hybrid's gaps of these glasses can miss those of real films by about 2 eV either way. Silica's is 9.9 eV against a measured 8.9 (Afanas'ev and Stesmans, 2000), and MgO's barriers on GaN are 2.3 eV for holes and 0.1 for electrons, against a measured 1.2 and 2.8 (Supardan and colleagues, 2019)."], "quench_ps": 13.8, "partly_crystallised": false, "density_g_cm3": 5.606, "optical_permittivity_zz": 3.909, "gap_ev": {"r2scan": 2.761, "hse06": 3.717, "dielectric_dependent_pbe0": 4.502, "dielectric_dependent_pbe0_with_vibrations": 4.399}, "cations": {"In": {"anions_around": 5.235, "median_bond_angstrom": 2.143}, "Y": {"anions_around": 6.4, "median_bond_angstrom": 2.298}}, "largest_force_left_ev_angstrom": 0.017, "structure_from_learned_potential": {"lattice_angstrom": [[11.54, 0.0, 0.0], [0.0, 11.54, 0.0], [0.0, 0.0, 11.54]], "sites_fractional": [["O", 0.0217, 0.6365, 0.7725], ["In", 0.2247, 0.0444, 0.0979], ["Y", 0.057, 0.1917, 0.2724], ["Y", 0.8877, 0.8802, 0.6742], ["In", 0.2128, 0.9824, 0.8247], ["O", 0.8523, 0.5468, 0.2452], ["O", 0.2344, 0.1321, 0.9399], ["In", 0.3991, 0.3562, 0.9175], ["O", 0.3418, 0.4263, 0.2029], ["O", 0.8703, 0.864, 0.0824], ["Y", 0.1554, 0.4756, 0.2046], ["O", 0.6545, 0.2556, 0.8693], ["O", 0.8324, 0.9012, 0.8452], ["In", 0.501, 0.3393, 0.1703], ["O", 0.1844, 0.3523, 0.6468], ["O", 0.0338, 0.332, 0.1336], ["O", 0.1522, 0.9067, 0.9823], ["O", 0.4631, 0.2353, 0.0298], ["O", 0.5008, 0.0997, 0.6638], ["Y", 0.3447, 0.4836, 0.6602], ["O", 0.2926, 0.1034, 0.463], ["O", 0.008, 0.7723, 0.5254], ["In", 0.3182, 0.2661, 0.3527], ["O", 0.4982, 0.2643, 0.3371], ["O", 0.0605, 0.5609, 0.3567], ["O", 0.3785, 0.3546, 0.5106], ["O", 0.0405, 0.7908, 0.2553], ["Y", 0.668, 0.5172, 0.9578], ["O", 0.9988, 0.1626, 0.8735], ["O", 0.9148, 0.5134, 0.5622], ["O", 0.2617, 0.6075, 0.7802], ["Y", 0.1787, 0.772, 0.1175], ["Y", 0.6164, 0.2553, 0.6911], ["Y", 0.0946, 0.4376, 0.4999], ["O", 0.498, 0.7505, 0.0361], ["O", 0.6339, 0.4303, 0.6013], ["O", 0.1557, 0.3443, 0.3508], ["O", 0.7732, 0.0002, 0.3799], ["Y", 0.6688, 0.6048, 0.2755], ["O", 0.7503, 0.5757, 0.7923], ["In", 0.502, 0.89, 0.1551], ["Y", 0.127, 0.9881, 0.5418], ["O", 0.0573, 0.6176, 0.0786], ["O", 0.0259, 0.0388, 0.391], ["O", 0.0379, 0.0512, 0.1406], ["O", 0.6632, 0.2475, 0.1652], ["Y", 0.4189, 0.6116, 0.1619], ["In", 0.6299, 0.1482, 0.0139], ["O", 0.2326, 0.6021, 0.5291], ["Y", 0.3359, 0.1996, 0.6292], ["Y", 0.1514, 0.7203, 0.6702], ["In", 0.5414, 0.4137, 0.4455], ["O", 0.1848, 0.1057, 0.6861], ["O", 0.2449, 0.1664, 0.223], ["Y", 0.0327, 0.2354, 0.6981], ["Y", 0.8948, 0.6491, 0.4191], ["O", 0.8388, 0.3195, 0.7154], ["In", 0.1087, 0.2698, 0.9741], ["O", 0.0233, 0.3938, 0.8491], ["O", 0.946, 0.0537, 0.6237], ["Y", 0.6949, 0.8242, 0.9546], ["Y", 0.41, 0.7023, 0.874], ["O", 0.596, 0.974, 0.0283], ["O", 0.3195, 0.916, 0.1948], ["O", 0.4855, 0.5597, 0.36], ["Y", 0.9467, 0.9958, 0.9702], ["In", 0.9045, 0.4993, 0.7514], ["O", 0.5812, 0.4977, 0.1378], ["O", 0.2701, 0.6702, 0.267], ["In", 0.8775, 0.1233, 0.4741], ["O", 0.5395, 0.7547, 0.2726], ["O", 0.5359, 0.0016, 0.3058], ["Y", 0.9154, 0.9344, 0.2581], ["In", 0.8974, 0.688, 0.135], ["Y", 0.1341, 0.5523, 0.9111], ["In", 0.3988, 0.6865, 0.4564], ["In", 0.7999, 0.3743, 0.5218], ["In", 0.1435, 0.7205, 0.3899], ["O", 0.8627, 0.2079, 0.301], ["O", 0.971, 0.2835, 0.5138], ["O", 0.7077, 0.4074, 0.3599], ["Y", 0.8263, 0.3614, 0.1889], ["In", 0.8396, 0.2654, 0.8955], ["O", 0.4282, 0.325, 0.7436], ["O", 0.7375, 0.6647, 0.051], ["Y", 0.6618, 0.1556, 0.3319], ["O", 0.7138, 0.2068, 0.5179], ["O", 0.7049, 0.8491, 0.6044], ["O", 0.4752, 0.8534, 0.4962], ["O", 0.2822, 0.6494, 0.0203], ["In", 0.3703, 0.9628, 0.3778], ["O", 0.3463, 0.8694, 0.7712], ["O", 0.2335, 0.399, 0.9735], ["O", 0.5806, 0.7725, 0.8003], ["O", 0.4815, 0.5177, 0.8967], ["Y", 0.5155, 0.9102, 0.6777], ["O", 0.2463, 0.8484, 0.4673], ["O", 0.0909, 0.8915, 0.7169], ["Y", 0.6482, 0.644, 0.6492], ["Y", 0.6591, 0.8503, 0.4119], ["O", 0.4629, 0.6271, 0.619], ["O", 0.8109, 0.1229, 0.0067], ["O", 0.8011, 0.7728, 0.2975], ["O", 0.7058, 0.6514, 0.4656], ["O", 0.8084, 0.4031, 0.0053]]}, "structure_after_r2scan": {"lattice_angstrom": [[11.465, 0.082, -0.021], [0.082, 11.358, -0.166], [-0.021, -0.166, 11.792]], "sites_fractional": [["O", 0.0147, 0.6376, 0.7798], ["In", 0.2334, 0.0418, 0.0947], ["Y", 0.0615, 0.1879, 0.2724], ["Y", 0.8855, 0.8919, 0.6794], ["In", 0.2083, 0.9869, 0.8238], ["O", 0.847, 0.5363, 0.2406], ["O", 0.2395, 0.1339, 0.9439], ["In", 0.397, 0.3583, 0.9146], ["O", 0.3386, 0.4355, 0.1822], ["O", 0.8785, 0.8635, 0.0853], ["Y", 0.1536, 0.4773, 0.2068], ["O", 0.6782, 0.1922, 0.8464], ["O", 0.8367, 0.9121, 0.85], ["In", 0.4958, 0.3405, 0.1685], ["O", 0.183, 0.3568, 0.6517], ["O", 0.0347, 0.3251, 0.1324], ["O", 0.1501, 0.9095, 0.9769], ["O", 0.4828, 0.2459, 0.016], ["O", 0.5032, 0.1, 0.6504], ["Y", 0.3497, 0.4848, 0.6696], ["O", 0.2912, 0.0981, 0.4633], ["O", 0.0085, 0.7771, 0.5241], ["In", 0.3192, 0.2548, 0.3622], ["O", 0.4942, 0.2705, 0.3331], ["O", 0.0544, 0.5561, 0.3623], ["O", 0.3776, 0.3527, 0.5168], ["O", 0.0337, 0.7861, 0.2617], ["Y", 0.6561, 0.5283, 0.9612], ["O", 0.0048, 0.154, 0.8665], ["O", 0.9132, 0.5209, 0.5673], ["O", 0.2568, 0.6126, 0.7807], ["Y", 0.1657, 0.7767, 0.1177], ["Y", 0.6208, 0.25, 0.6874], ["Y", 0.0978, 0.4361, 0.5011], ["O", 0.5057, 0.748, 0.0315], ["O", 0.6308, 0.4353, 0.6035], ["O", 0.1607, 0.3435, 0.3506], ["O", 0.7726, 0.9998, 0.3833], ["Y", 0.664, 0.5969, 0.2822], ["O", 0.7441, 0.5808, 0.7982], ["In", 0.5125, 0.8882, 0.1542], ["Y", 0.127, 0.982, 0.5407], ["O", 0.0552, 0.6135, 0.0799], ["O", 0.0303, 0.0377, 0.392], ["O", 0.0494, 0.0389, 0.1488], ["O", 0.6585, 0.2439, 0.1698], ["Y", 0.4124, 0.6207, 0.1598], ["In", 0.6465, 0.1489, 0.0135], ["O", 0.2303, 0.6015, 0.5318], ["Y", 0.3374, 0.198, 0.6295], ["Y", 0.1387, 0.7132, 0.6719], ["In", 0.5366, 0.4168, 0.4496], ["O", 0.186, 0.1049, 0.6839], ["O", 0.254, 0.1628, 0.223], ["Y", 0.0332, 0.2372, 0.6968], ["Y", 0.8922, 0.6504, 0.4208], ["O", 0.8366, 0.3232, 0.7126], ["In", 0.1071, 0.2692, 0.9724], ["O", 0.0115, 0.3913, 0.8561], ["O", 0.9479, 0.0585, 0.6199], ["Y", 0.7016, 0.824, 0.9491], ["Y", 0.4068, 0.7123, 0.8734], ["O", 0.6128, 0.9743, 0.0386], ["O", 0.3248, 0.9086, 0.1891], ["O", 0.4746, 0.563, 0.3668], ["Y", 0.9517, 0.9985, 0.9803], ["In", 0.8982, 0.501, 0.7542], ["O", 0.5752, 0.5023, 0.1377], ["O", 0.2499, 0.6608, 0.2523], ["In", 0.8801, 0.1257, 0.4713], ["O", 0.5382, 0.7535, 0.2705], ["O", 0.5374, 0.0017, 0.3073], ["Y", 0.9132, 0.935, 0.2602], ["In", 0.8933, 0.6826, 0.1416], ["Y", 0.1333, 0.5573, 0.9126], ["In", 0.3955, 0.6903, 0.4723], ["In", 0.7977, 0.3803, 0.5222], ["In", 0.1421, 0.7155, 0.3884], ["O", 0.8656, 0.2025, 0.2985], ["O", 0.9725, 0.2865, 0.5149], ["O", 0.7024, 0.4049, 0.3649], ["Y", 0.8269, 0.3462, 0.1736], ["In", 0.8445, 0.263, 0.888], ["O", 0.4326, 0.3207, 0.7447], ["O", 0.7427, 0.6687, 0.0461], ["Y", 0.6611, 0.1593, 0.3331], ["O", 0.7143, 0.2098, 0.5163], ["O", 0.7071, 0.8511, 0.6079], ["O", 0.4779, 0.857, 0.4983], ["O", 0.2789, 0.6634, 0.0147], ["In", 0.3727, 0.9573, 0.3721], ["O", 0.3507, 0.8798, 0.7738], ["O", 0.2297, 0.3996, 0.9609], ["O", 0.5825, 0.7779, 0.8012], ["O", 0.4754, 0.5213, 0.8832], ["Y", 0.5168, 0.9124, 0.6787], ["O", 0.2529, 0.8419, 0.4577], ["O", 0.0905, 0.8917, 0.7142], ["Y", 0.649, 0.6458, 0.6523], ["Y", 0.6583, 0.851, 0.4155], ["O", 0.4606, 0.6355, 0.6289], ["O", 0.834, 0.1485, 0.0311], ["O", 0.7971, 0.769, 0.2984], ["O", 0.7023, 0.6526, 0.4674], ["O", 0.7812, 0.3939, 0.9978]]}, "run_times": ["r²SCAN and HSE06 on the channel's crystal in our DFT code (8 atoms): 8 s on 16 vCPUs (Intel Xeon).", "melt, quench and vibrations of the glass with PET-MAD, 6 runs (105 atoms): 2,393 to 2,905 s each on 4 vCPUs (AMD EPYC).", "r²SCAN relaxation of the glass in our DFT code, 6 runs (105 atoms): 129 to 949 s each on 16 vCPUs (AMD EPYC, Intel Xeon).", "levels of the glass in our DFT code, once with HSE06 and twice with dielectric-dependent PBE0, 6 runs (105 atoms): 216 to 539 s each on 16 vCPUs (AMD EPYC, Intel Xeon).", "melt and quench of the insulator on the channel with PET-MAD, 10 runs (280 atoms): 913 to 1,660 s each on 16 vCPUs (AMD EPYC, Intel Xeon).", "r²SCAN relaxation of the stack in our DFT code, 10 runs (376 atoms): 301 to 794 s each on 16 vCPUs (Intel Xeon)."]}